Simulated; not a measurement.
{"formula": "Rb2Ca2Si3O9", "space_group": "Pc", "property": "elastic stiffness", "method": {"name": "r²SCAN, from the stresses under strains of about 1% with the atoms relaxed, at 0 K", "program": "dft", "known_error": "In our tests of r²SCAN on semiconductors and insulators without moments, the bulk modulus was typically 6% from the measured one (167 crystals), and the shear modulus 4%, mostly too high (57)."}, "notes": ["The constants are the independent ones, in Voigt's notation, with x along a and y in the plane of a and b.", "The first three moduli are a polycrystal's, as Hill's means of Reuss's and Voigt's bounds, and they give the sound speeds and the Debye temperature. The hydrostatic bulk modulus is a single crystal's, in the limit of zero pressure. The minimum conductivity is Cahill's estimate of what vibrations alone would carry in the same solid fully disordered, at high temperature, and isn't the crystal's.", "An elastically stable crystal can still have unstable vibrations.", "The remaining notes are on the crystal's structure and ground state.", "The gap in r²SCAN is typically 20 to 30% too narrow, by our tests."], "values": {"bulk_modulus_GPa": 64.3, "shear_modulus_GPa": 30.5, "young_modulus_GPa": 79.1, "poisson_ratio": 0.29, "elastically_stable": true, "elastic_constants_GPa": {"C11": 123, "C12": 43.8, "C13": 37.5, "C22": 92.4, "C23": 49.7, "C33": 106, "C44": 33.0, "C55": 30.2, "C66": 29.5, "C15": 0.2, "C25": -8.2, "C35": -6.0, "C46": 3.9}, "density_g_per_cm3": 3.08, "hydrostatic_bulk_modulus_GPa": 63.7, "bulk_modulus_bounds_GPa": [63.7, 64.9], "shear_modulus_bounds_GPa": [29.8, 31.3], "universal_anisotropy_index": 0.26, "bulk_over_shear_modulus": 2.1, "young_moduli_along_x_y_z_GPa": [99.2, 61.7, 77.4], "linear_compressibilities_along_x_y_z_per_TPa": [4.34, 6.26, 5.11], "longitudinal_sound_speed_km_per_s": 5.84, "transverse_sound_speed_km_per_s": 3.15, "mean_sound_speed_km_per_s": 3.52, "debye_temperature_K": 414, "minimum_lattice_thermal_conductivity_W_per_m_K": 1.1}, "structure": {"cell": {"a": 6.605, "b": 7.408, "c": 12.115, "beta": 119.18}, "sites": [["Rb", "2a", 0, 0.0904, 0], ["Rb", "2a", 0.3882, 0.1597, 0.374], ["Ca", "2a", 0.4342, 0.3338, 0.6873], ["Ca", "2a", 0.9028, 0.4349, 0.4184], ["Si", "2a", 0.4357, 0.3625, 0.9572], ["Si", "2a", 0.6758, 0.0848, 0.1804], ["Si", "2a", 0.9907, 0.2433, 0.7246], ["O", "2a", 0.0368, 0.3232, 0.6161], ["O", "2a", 0.2493, 0.2144, 0.8533], ["O", "2a", 0.3017, 0.4933, 0.0067], ["O", "2a", 0.4525, 0.042, 0.6368], ["O", "2a", 0.5515, 0.4653, 0.8849], ["O", "2a", 0.6315, 0.2338, 0.0686], ["O", "2a", 0.7667, 0.1794, 0.3153], ["O", "2a", 0.8277, 0.3532, 0.7642], ["O", "2a", 0.896, 0.0334, 0.6861]], "relaxed_in": "r²SCAN", "starting_structure": "a calculated one from the Materials Project"}, "ground_state": {"method": "r²SCAN", "program": "dft", "energy_above_hull_meV_per_atom": 0, "magnetic_order": "none"}, "run_times": {"this_property": ["r²SCAN relaxation in a fixed cell for the elastic constants, 9 runs (32 atoms, 36 k-points): from 37 s to 89 s (both of those: 6 steps) on 16 vCPUs (Intel Xeon), summing to 8.9 min."]}}